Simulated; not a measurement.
{"formula": "Ti4Sb2N", "space_group": "I4/mmm", "property": "magnetic ground state among collinear orders", "method": {"name": "r²SCAN", "program": "dft", "known_error": "On metals with no moment on V to Ni or in an f shell in our tests, it told rightly whether a magnet has a net moment or is an antiferromagnet in 4 of 7, gave moments to 7 of 18 that have no magnetic order, and made weak magnets' moments several times too large. Its competing phases and elements may have used any of our builds. Put on one zero, their energies agreed within 0.13 meV per atom in nine of ten, but about one magnetic run in fifty ended in another state."}, "notes": ["The moments are spins alone, and a site's is that within a sphere whose radius is about 0.4 of its atom's shortest bond.", "A label such as Ti1 counts that element's sites, in the structure's order.", "The values with spin–orbit coupling rest on a further run, with no atom moved and the spins started along c. All the others leave it out.", "r²SCAN can give a metal moments that are too large, or that the real one lacks, and can choose the wrong order."], "caution": "Some of these results are doubtful; see the notes after them.", "values": {"magnetic_order": "ferrimagnetic", "kind_of_order_is_decided_in_this_method": false, "net_moment_μB_per_formula_unit": 0.35, "magnetisation_T": 0.034, "site_moments_μB": {"Ti1": 0.12, "Ti2": [0.71, -0.75], "N": [0.05, -0.05]}, "spin_polarisation_at_fermi_level_percent": -4, "with_spin_orbit": {"sizes_of_spin_moments_μB": {"Ti": {"from": 0.15, "to": 0.74}}, "net_spin_moment_μB_per_formula_unit": 0.43}, "without_it_on_the_same_k_points": {"sizes_of_spin_moments_μB": {"Ti": {"from": 0.15, "to": 0.74}}, "net_spin_moment_μB_per_formula_unit": 0.42}, "list_of_orders": [{"order": "the ground state's order (spins opposed in 2/5 of the Ti2–Ti2 pairs at 4.11 Å)", "energy_meV_per_magnetic_atom": -28}, {"order": "spins opposed in 4/5 of the Ti2–Ti2 pairs at 4.11 Å", "energy_meV_per_magnetic_atom": -6.5}, {"order": "spins opposed in all of the Ti2–Ti2 pairs at 4.11 Å", "energy_meV_per_magnetic_atom": -0.7}, {"order": "parallel spins", "energy_meV_per_magnetic_atom": 0}]}, "structure": {"cell": {"a": 4.15, "c": 14.021}, "sites": [["Ti", "4c", 0, 0.5, 0], ["Ti", "4e", 0, 0, 0.1493], ["Sb", "4e", 0, 0, 0.3532], ["N", "2a", 0, 0, 0]], "relaxed_in": "r²SCAN", "starting_structure": "a calculated one from the Alexandria database"}, "ground_state": {"method": "r²SCAN", "program": "dft", "energy_above_hull_meV_per_atom": 59}, "notes_on_the_results": {"notes": ["By their coarse meshes of k-points, the list's energies can be several meV off.", "The polarisation is averaged over about 0.1 eV, and is negative since it favours the minority spin.", "The magnetic order is undecided, since the runs disagree on how the lowest states rank. One of them has opposed spins and no net moment, and the values are for another. Spins are opposed in half of the Ti2–Ti2 pairs at 4.07 Å and in all at 4.15 Å. The pairs that N bridges at over 140° are Ti–N–Ti at 4.19 Å (180°), all parallel.", "This is the lowest state found from 13 collinear starts. The list's distances and energies, per magnetic atom, are from rougher runs with fewer k-points, on the structure relaxed from parallel spins. With the two compared states relaxed and with the full k-points, this state lies 33 meV per magnetic atom below parallel spins. The list leaves out further states, from +2.7 up. The atoms that count as magnetic here are half of the Ti."]}}